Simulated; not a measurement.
{"series": "on β-Si₃N₄(0001) with 6.0 NH₂ and 6.0 NH per nm²: first SiH₂Cl₂ binds at N–H and loses Cl as HCl; and in this step NH₃ replaces the grafted group's Cl with NH₂, releasing HCl, with or without a helper, whose own adsorption counts in energies from the gas", "what_changes": "the helping molecule", "about": "These values are gathered from the members' own records, and the series may have further members that aren't given here. A pair of members is compared in the methods that have both. The methods disagree on it if two put it in opposite orders, each by more than any stated margin, and it's otherwise too close to tell if one is within that margin. Signs are counted likewise. A percentage is null where the mean size is within the margin. Agreement between methods doesn't show that they're right.", "quantities": [{"quantity": "the barrier from the lowest earlier minimum on the surface to the saddle, in eV"}, {"quantity": "the largest rise on the whole way from the reactants to the products, any desorption included, in eV", "methods_and_checks": ["Plane-wave PAW DFT on slabs in the DFT code, with no zero-point terms. A learned potential proposed the structures, r²SCAN+rVV10 converged them, and any other method is a single point on those. This sort of step missed our check against measurements. Against 4 measured apparent activation energies, of silanes with silica's OH and of water with Al–CH₃, with zero-point terms added, r²SCAN+rVV10 was off by 0.27 eV on average (31% of their mean size), and too low in 2. On the same structures the error was 0.26 eV (30%) in HSE06-D3(BJ), 0.28 eV (33%) in rev-vdW-DF2, 0.48 eV (56%) in RPBE. Of 5 differences over 0.3 eV between those cases, r²SCAN+rVV10 had the right sign in 3, and was off by 0.45 eV (55%) on average. One reference was measured in supercritical CO₂, and one is our slope through two measured rates. No barrier of a metal precursor, or on a nitride, was checked. As a rough test of energies, one molecule's ligand exchanges in r²SCAN+rVV10 released this share of a whole cycle's measured heat, which includes the film's condensation: 72% for Al₂O₃. RPBE has no dispersion term, so can put a state that dispersion binds, as it does a large adsorbed molecule, far too high. The methods' agreement is therefore also counted without it. A value “on a cluster” is a hybrid's on the slab, corrected to the named method on a cluster that is cut from it, and so isn't independent of that hybrid's."], "members": [{"member": "none", "r²SCAN+rVV10": 0.92, "CCSD(T) on a cluster": 0.84, "HSE06-D3(BJ)": 0.95, "rev-vdW-DF2": 0.88, "RPBE": 0.73, "ωB97M-V": 0.88}, {"member": "one NH₃ from the gas, which leaves bound to the hydrogen halide", "r²SCAN+rVV10": 0.89, "CCSD(T) on a cluster": 0.97, "HSE06-D3(BJ)": 0.97, "rev-vdW-DF2": 0.84, "RPBE": 0.65, "ωB97M-V": 0.95}], "agreement": {"margin": 0.03, "all methods but CCSD(T) on a cluster and RPBE": {"on_each_member's_sign": {"agree": 2, "disagree": 0}, "on_each_pair's_order": {"agree": 0, "disagree": 1}}, "all methods": {"on_each_member's_sign": {"agree": 2, "disagree": 0}, "on_each_pair's_order": {"agree": 0, "disagree": 1}}, "HSE06-D3(BJ) against r²SCAN+rVV10": {"on_each_member's_sign": {"agree": 2, "disagree": 0}, "on_each_pair's_order": {"agree": 0, "disagree": 0, "too_close_to_tell": 1}, "mean_difference": 0.055, "mean_absolute_difference_as_percent_of_the_mean_size": 6.1, "mean_absolute_difference_in_changes_between_members_as_percent_of_their_mean_size": 166.7}, "rev-vdW-DF2 against r²SCAN+rVV10": {"on_each_member's_sign": {"agree": 2, "disagree": 0}, "on_each_pair's_order": {"agree": 0, "disagree": 0, "too_close_to_tell": 1}, "mean_difference": -0.045, "mean_absolute_difference_as_percent_of_the_mean_size": 5.0, "mean_absolute_difference_in_changes_between_members_as_percent_of_their_mean_size": 33.3}, "ωB97M-V against r²SCAN+rVV10": {"on_each_member's_sign": {"agree": 2, "disagree": 0}, "on_each_pair's_order": {"agree": 0, "disagree": 0, "too_close_to_tell": 1}, "mean_difference": 0.01, "mean_absolute_difference_as_percent_of_the_mean_size": 5.5, "mean_absolute_difference_in_changes_between_members_as_percent_of_their_mean_size": 333.3}, "CCSD(T) on a cluster against r²SCAN+rVV10": {"on_each_member's_sign": {"agree": 2, "disagree": 0}, "on_each_pair's_order": {"agree": 0, "disagree": 0, "too_close_to_tell": 1}, "mean_difference": 0.0, "mean_absolute_difference_as_percent_of_the_mean_size": 8.8, "mean_absolute_difference_in_changes_between_members_as_percent_of_their_mean_size": 533.3}, "RPBE against r²SCAN+rVV10": {"on_each_member's_sign": {"agree": 2, "disagree": 0}, "on_each_pair's_order": {"agree": 0, "disagree": 0, "too_close_to_tell": 1}, "mean_difference": -0.215, "mean_absolute_difference_as_percent_of_the_mean_size": 23.8, "mean_absolute_difference_in_changes_between_members_as_percent_of_their_mean_size": 166.7}}}, {"quantity": "the saddle's energy from the gas, in eV"}, {"quantity": "the adsorption energy, in eV", "methods_and_checks": ["Plane-wave PAW DFT on slabs in the DFT code, with no zero-point terms. A learned potential proposed the structures, r²SCAN+rVV10 converged them, and any other method is a single point on those. This sort of step missed our check against measurements. Against 4 measured apparent activation energies, of silanes with silica's OH and of water with Al–CH₃, with zero-point terms added, r²SCAN+rVV10 was off by 0.27 eV on average (31% of their mean size), and too low in 2. On the same structures the error was 0.26 eV (30%) in HSE06-D3(BJ), 0.28 eV (33%) in rev-vdW-DF2, 0.48 eV (56%) in RPBE. Of 5 differences over 0.3 eV between those cases, r²SCAN+rVV10 had the right sign in 3, and was off by 0.45 eV (55%) on average. One reference was measured in supercritical CO₂, and one is our slope through two measured rates. No barrier of a metal precursor, or on a nitride, was checked. As a rough test of energies, one molecule's ligand exchanges in r²SCAN+rVV10 released this share of a whole cycle's measured heat, which includes the film's condensation: 72% for Al₂O₃. RPBE has no dispersion term, so can put a state that dispersion binds, as it does a large adsorbed molecule, far too high. The methods' agreement is therefore also counted without it. A value “on a cluster” is a hybrid's on the slab, corrected to the named method on a cluster that is cut from it, and so isn't independent of that hybrid's."], "members": [{"member": "none", "r²SCAN+rVV10": -0.32, "CCSD(T) on a cluster": -0.28, "HSE06-D3(BJ)": -0.32, "rev-vdW-DF2": -0.29, "RPBE": -0.01, "ωB97M-V": -0.3}, {"member": "one NH₃ from the gas, which leaves bound to the hydrogen halide", "r²SCAN+rVV10": -0.67, "CCSD(T) on a cluster": -0.61, "HSE06-D3(BJ)": -0.67, "rev-vdW-DF2": -0.58, "RPBE": 0.1, "ωB97M-V": -0.62}], "agreement": {"margin": 0.03, "all methods but CCSD(T) on a cluster and RPBE": {"on_each_member's_sign": {"agree": 2, "disagree": 0}, "on_each_pair's_order": {"agree": 1, "disagree": 0}}, "all methods": {"on_each_member's_sign": {"agree": 0, "disagree": 1, "too_close_to_tell": 1}, "on_each_pair's_order": {"agree": 0, "disagree": 1}}, "HSE06-D3(BJ) against r²SCAN+rVV10": {"on_each_member's_sign": {"agree": 2, "disagree": 0}, "on_each_pair's_order": {"agree": 1, "disagree": 0}, "mean_difference": 0.0, "mean_absolute_difference_as_percent_of_the_mean_size": 0.0, "mean_absolute_difference_in_changes_between_members_as_percent_of_their_mean_size": 0.0}, "rev-vdW-DF2 against r²SCAN+rVV10": {"on_each_member's_sign": {"agree": 2, "disagree": 0}, "on_each_pair's_order": {"agree": 1, "disagree": 0}, "mean_difference": 0.06, "mean_absolute_difference_as_percent_of_the_mean_size": 12.1, "mean_absolute_difference_in_changes_between_members_as_percent_of_their_mean_size": 17.1}, "ωB97M-V against r²SCAN+rVV10": {"on_each_member's_sign": {"agree": 2, "disagree": 0}, "on_each_pair's_order": {"agree": 1, "disagree": 0}, "mean_difference": 0.035, "mean_absolute_difference_as_percent_of_the_mean_size": 7.1, "mean_absolute_difference_in_changes_between_members_as_percent_of_their_mean_size": 8.6}, "CCSD(T) on a cluster against r²SCAN+rVV10": {"on_each_member's_sign": {"agree": 2, "disagree": 0}, "on_each_pair's_order": {"agree": 1, "disagree": 0}, "mean_difference": 0.05, "mean_absolute_difference_as_percent_of_the_mean_size": 10.1, "mean_absolute_difference_in_changes_between_members_as_percent_of_their_mean_size": 5.7}, "RPBE against r²SCAN+rVV10": {"on_each_member's_sign": {"agree": 0, "disagree": 1, "too_close_to_tell": 1}, "on_each_pair's_order": {"agree": 0, "disagree": 1}, "mean_difference": 0.54, "mean_absolute_difference_as_percent_of_the_mean_size": 109.1, "mean_absolute_difference_in_changes_between_members_as_percent_of_their_mean_size": 131.4}}}, {"quantity": "the reaction energy, in eV", "methods_and_checks": ["Plane-wave PAW DFT on slabs in the DFT code, with no zero-point terms. A learned potential proposed the structures, r²SCAN+rVV10 converged them, and any other method is a single point on those. This sort of step missed our check against measurements. Against 4 measured apparent activation energies, of silanes with silica's OH and of water with Al–CH₃, with zero-point terms added, r²SCAN+rVV10 was off by 0.27 eV on average (31% of their mean size), and too low in 2. On the same structures the error was 0.26 eV (30%) in HSE06-D3(BJ), 0.28 eV (33%) in rev-vdW-DF2, 0.48 eV (56%) in RPBE. Of 5 differences over 0.3 eV between those cases, r²SCAN+rVV10 had the right sign in 3, and was off by 0.45 eV (55%) on average. One reference was measured in supercritical CO₂, and one is our slope through two measured rates. No barrier of a metal precursor, or on a nitride, was checked. As a rough test of energies, one molecule's ligand exchanges in r²SCAN+rVV10 released this share of a whole cycle's measured heat, which includes the film's condensation: 72% for Al₂O₃. RPBE has no dispersion term, so can put a state that dispersion binds, as it does a large adsorbed molecule, far too high. The methods' agreement is therefore also counted without it. A value “on a cluster” is a hybrid's on the slab, corrected to the named method on a cluster that is cut from it, and so isn't independent of that hybrid's."], "members": [{"member": "none", "r²SCAN+rVV10": 0.61, "CCSD(T) on a cluster": 0.56, "HSE06-D3(BJ)": 0.63, "rev-vdW-DF2": 0.59, "RPBE": 0.64, "ωB97M-V": 0.58}, {"member": "one NH₃ from the gas, which leaves bound to the hydrogen halide", "r²SCAN+rVV10": 0.12, "HSE06-D3(BJ)": 0.17, "rev-vdW-DF2": 0.13, "RPBE": 0.28, "ωB97M-V": 0.24}], "agreement": {"margin": 0.03, "all methods but CCSD(T) on a cluster and RPBE": {"on_each_member's_sign": {"agree": 2, "disagree": 0}, "on_each_pair's_order": {"agree": 1, "disagree": 0}}, "all methods": {"on_each_member's_sign": {"agree": 2, "disagree": 0}, "on_each_pair's_order": {"agree": 1, "disagree": 0}}, "HSE06-D3(BJ) against r²SCAN+rVV10": {"on_each_member's_sign": {"agree": 2, "disagree": 0}, "on_each_pair's_order": {"agree": 1, "disagree": 0}, "mean_difference": 0.035, "mean_absolute_difference_as_percent_of_the_mean_size": 9.6, "mean_absolute_difference_in_changes_between_members_as_percent_of_their_mean_size": 6.1}, "rev-vdW-DF2 against r²SCAN+rVV10": {"on_each_member's_sign": {"agree": 2, "disagree": 0}, "on_each_pair's_order": {"agree": 1, "disagree": 0}, "mean_difference": -0.005, "mean_absolute_difference_as_percent_of_the_mean_size": 4.1, "mean_absolute_difference_in_changes_between_members_as_percent_of_their_mean_size": 6.1}, "ωB97M-V against r²SCAN+rVV10": {"on_each_member's_sign": {"agree": 2, "disagree": 0}, "on_each_pair's_order": {"agree": 1, "disagree": 0}, "mean_difference": 0.045, "mean_absolute_difference_as_percent_of_the_mean_size": 20.5, "mean_absolute_difference_in_changes_between_members_as_percent_of_their_mean_size": 30.6}, "RPBE against r²SCAN+rVV10": {"on_each_member's_sign": {"agree": 2, "disagree": 0}, "on_each_pair's_order": {"agree": 1, "disagree": 0}, "mean_difference": 0.095, "mean_absolute_difference_as_percent_of_the_mean_size": 26.0, "mean_absolute_difference_in_changes_between_members_as_percent_of_their_mean_size": 26.5}}}]}